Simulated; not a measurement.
{"film": "amorphous Ga–Zn oxide (Ga:Zn = 2:1)", "defect": "one added H", "series": "Added H atoms in amorphous Ga–Zn oxide (Ga:Zn = 2:1), from site to site", "method": "Plane-wave PAW DFT in our DFT code, at the one k-point (¼, ¼, ¼) and at the film's own fixed lattice. r²SCAN found the structures, with the middle of a smooth cutoff at 330 eV in the searches and then at 540 eV. HSE06, DD-PBE0 and HISS are single points at those structures, at 510 eV. DD-PBE0 has 1/ε∞ = 0.313 of exact exchange, by the film's calculated ε∞, and HISS is a double range-separated hybrid. An even number of electrons was relaxed without spin, and then tested for a lower magnetic state in r²SCAN, but in the hybrids only at saddles with a narrow gap. \"HSE06, relaxed\" is no single point, but has each structure converged again in HSE06. At each charge DFT relaxed starting structures about the site, and for a full shell that stayed there a learned potential proposed more. The lowest form at the site was taken, which needn't be the lowest in the cell. Where hops were searched, it then settled, step by step, into any lower minimum that it reaches with its electrons kept, either over less than 0.2 eV or, if that minimum is no hop away, by a way no higher than its lowest hop. Values are for the settled form unless they say otherwise. H was searched throughout one sphere, of radius 3.5 Å about an O, so its forms lie at different places. At +1 it's a hydroxyl. At −1 it was searched as H⁻ on metal, and separately as a hydroxyl beside two electrons that metals trap within 4.2 Å of the H, and a level takes the lower of those in each method unless it says otherwise. That second search mostly began by drawing two metals together as the O between them made way. It had no learned potential, hops or settling, so how fast its form arises is unknown, and charge 0 wasn't started from it. A formation energy has the Fermi level at the conduction edge, counts O from ½O₂ and H from ½H₂ at rest, and has Kumagai and Oba's correction for a charge's images. A level (q/q′) is the Fermi level at which those charges tie. Levels are counted from the same method's conduction edge in the perfect cell, with its atoms at rest, so a negative one is in the gap and a positive one in the band. That edge is at Γ, from a 2×2×2 mesh. Electrons that spread over more than a quarter of the atoms are the band's, and give no value. Atoms' shares and charges, lengths and harmonic wavenumbers are r²SCAN's. A free energy adds the ideal gas and three modes for each atom that comes or goes, and no other change in the film's vibrations or edges. To see whether the glass itself had relaxed, each full shell's form was undone, with any missing O put back in the best of up to 25 holes. A form one hop away wasn't, and may include such a gain. It's the end of one of the lowest few hops, and others may end lower. In, Ga and Zn count as bonded to O within 2.65, 2.35 and 2.5 Å, and to H within 2.45, 2.2 and 2.25. A bond to O is broken or made if it passes that by 0.15 Å on both sides. Coordinates are in Å from the O, the vacant site, the H or the middle of two H.", "film's_making": "The film is modelled by 8 cubic, periodic and stoichiometric cells of 168 atoms, with no surface and no hydrogen of their own. A learned potential cooled each from a melt, at 10 K/ps from 1,900 to 700 K, at no pressure. r²SCAN relaxed the cells to zero pressure, though a cube keeps a shear stress of about 1 GPa, and aged them: it put a vacancy (neutral, and +2) or a proton at each O, or a hydride beside each metal atom, relaxed, undid that and relaxed again, and kept any form that was over 0.04 eV lower with no O–O or metal–metal bond. A wider search can still find lower ones. A sputtered or ALD film isn't made so, and its structure may differ.", "known_errors": "At 34 sites r²SCAN's search was repeated with twice the effort and another seed. Of their 60 forms, 49 kept their energy within 0.05 eV. Seven came out lower, by up to 0.4 eV (about 30% of r²SCAN's gap), and four higher, by up to 0.75. Forms in five compositions were relaxed again in cells eight times as large, in r²SCAN at the lower cutoff and with no new search. Some bare vacancies then gave their electrons to the band, and fell by 0.4 to 1.5 eV (30% of r²SCAN's gap or more), so the small cell can hold forms that a film wouldn't. They were all three neutral ones whose filled level lay within 0.3 eV of the conduction edge, three of 13 from there to 0.7, and seven of nine at +1 within 0.6, but none of 13 deeper forms. With electrons kept at the defect, 39 levels moved by 0.05 eV (root mean square; 4% of that gap), and 81 formation energies by 0.06, but 20 others, in which more than five atoms move over 0.5 Å, by 0.18 (15%). At the same structures, 16 r²SCAN levels differed in VASP by 0.04 eV, and 40 formation energies by 0.07 (root mean squares; 3 and 5% of the gap). From each method's conduction edge, 29 levels lay on average 0.57 eV higher in r²SCAN than in the RPA with G₀W₀'s edge, and 0.40 higher in HSE06 (19 and 14% of G₀W₀'s gap). DD-PBE0's and HISS's differed from the RPA's by 2 and 5% of it (root mean squares), though their gaps are 17% wider. Those tests were made before the hydroxyl was searched at −1. With about twice the starts its energy stayed within 0.05 eV at 17 of 24 sites, fell at six, by up to 0.3 eV (about 25% of r²SCAN's gap), and rose at one, by 0.4. A site then also starts from the whole cell's other minima, which lowered about one in eight, by a median of 0.3 eV and up to 1.2. Others may be missed by as much. In cells eight times as large, 20 forms with two electrons trapped beside one H were relaxed again too. Five of the nine whose filled level lay over r²SCAN's conduction edge or within 0.3 eV of it gave them to the band, but none of 11 deeper ones. With their electrons kept, their levels moved by 0.05 eV (root mean square; 3% of r²SCAN's gap). With the hydroxyl, 13 r²SCAN levels differed in VASP by 0.02 eV (2% of the gap), and 11 lay on average 0.57 eV over the RPA's, HSE06's 0.36 over, DD-PBE0's 0.04 under and HISS's 0.06 over (19, 12, 1 and 2% of G₀W₀'s gap). The correction for images puts its whole charge at the H, which by a model of two point charges lowers its level by about 0.02 eV.", "lab_check": "We found no measured thermodynamic level or formation energy of this defect in an amorphous film, so those and their trends with composition are unchecked. r²SCAN and HSE06 make H a shallow donor in crystalline ZnO, In₂O₃ and β-Ga₂O₃, as H or muonium is observed to be, while DD-PBE0 and HISS put its (+1/−1) level 0.3 eV under β-Ga₂O₃'s conduction edge. In dense amorphous InGaZnO₄ each method makes the lowest H⁺ stabler than the lowest H⁻ up to the conduction edge, in all eight cells, and in HSE06 no neutral atom was stable at any of 58 sites, as measured carriers and muons imply. A hydroxyl beside two trapped electrons, which was searched after that check, is stabler than the cell's lowest H⁺ at the edge in one of them in DD-PBE0 and HISS, and in none in r²SCAN or HSE06. With no bar set, H⁻'s filled level there (at the 50 or so sites where it stood out from the valence band) was on average 27% shallower in HSE06 than a measured state that grows with H but may be OH's, and 3 to 6% deeper in HISS and DD-PBE0. Five of hydrogen's harmonic wavenumbers in crystalline ZnO and In₂O₃ were 5.3% from measured ones in r²SCAN (root mean square, with the stretches' anharmonicity taken out), which just misses our bar of 5%. HSE06's gap of amorphous InGaZnO₄ is 21% under measured ones, and DD-PBE0's and HISS's are 8 to 9% over.", "cell": {"atoms": "Ga48 Zn24 O96", "side_Å": 12.9, "film's_density_g/cm³": 5.08}, "site": "cell 7, site 136, an O that was chosen at random, apart from its cell's others", "cell's_gap_eV": {"r²SCAN": 1.65, "HSE06": 2.89, "DD-PBE0": 4.23, "HISS": 3.79, "HSE06, relaxed": 2.83}, "calculated_static_permittivity_in_the_correction": 10.4, "charges": [{"charge": "+1", "starting_structures": "61, of which 19 went to another place or bonding", "hydrogen_is": "a hydroxyl", "hydrogen": [{"nearest_O_Å": 1.0, "next_O_Å": 1.6, "between_those_O_Å": 2.6, "nearest_O's_metals": "Ga at 1.90 Å (4 O), Zn at 2.11 Å (5 O), Zn at 2.14 Å (5 O)", "Bader_charge_e": 0.61}], "from_the_chosen_site_Å": 2.58, "film's_change": {"furthest_move": "O by 0.53 Å", "move_over_0.5_Å": "1 O and 1 Zn", "bonds_broken": "1 Zn–O", "bonds_made": "1 Zn–O"}, "atoms_within_3.5_Å_xyz": "H 0.00 0.00 0.00; O -0.68 0.45 0.58; O 1.16 -0.66 -0.89; Ga 0.42 0.85 2.08; Zn -1.52 1.51 -1.08; O -0.58 -2.36 0.37; Ga -0.02 -2.06 -1.42; Ga 2.39 -0.76 0.46; Zn -1.70 -1.07 1.64; O 2.15 0.67 1.64; Zn 1.37 0.37 -2.63; O -0.43 2.93 -0.44; O -0.17 -0.66 2.95; O -0.65 1.01 -2.87; O -1.70 -1.54 -2.15; O -3.16 0.57 -0.74", "H's_wavenumbers_cm⁻¹": [2992, 1290, 958], "formation_energy_eV": {"r²SCAN": -0.58, "HSE06": -0.34, "DD-PBE0": 0.17, "HISS": -0.03, "HSE06, relaxed": -0.29}, "of_which_the_images'_correction_in_r²SCAN_eV": 0.15, "to_add_for_a_free_energy_eV": {"for its H, against 0.05 bar of H₂": {"100 °C": 0.44}}}, {"charge": "0", "searched_without": "any start from the hydroxyl beside trapped electrons, which with one electron may be a form too, and the lowest", "starting_structures": "2, of which 1 trapped their charge elsewhere in the film and 1 gave electrons to the conduction band", "no_form": "r²SCAN found none here, and the hybrids weren't tried."}, {"charge": "−1", "searched_as": "H⁻ on metal", "starting_structures": "45, of which 10 went to another place or bonding and 2 gave electrons to the conduction band", "hydrogen_is": "H on metal", "hydrogen": [{"nearest_O_Å": 2.41, "its_metals": "Ga at 1.60 Å (4 O), Zn at 1.82 Å (5 O)", "Bader_charge_e": -0.43}], "from_the_chosen_site_Å": 3.38, "film's_change": {"furthest_move": "O by 0.72 Å", "move_over_0.5_Å": "1 O and 1 Zn", "bonds_broken": "1 Zn–O", "bonds_made": "1 Zn–O"}, "atoms_within_3.5_Å_xyz": "H 0.00 0.00 0.00; Ga -1.36 0.72 0.44; Zn 1.20 -1.01 0.92; O 0.01 2.26 0.84; O -2.19 -0.86 -0.74; O -0.38 -2.23 1.47; O 2.80 -0.40 0.01; O 0.89 0.12 2.73; O 1.30 -2.42 -0.83; Ga -1.72 -2.34 0.23; O -2.08 0.25 2.12; Ga -1.73 -0.80 -2.55; O -2.65 1.78 -0.25; Zn -0.79 -1.01 2.95; Ga 0.76 1.96 2.49; O -1.48 0.93 -2.99", "H's_wavenumbers_cm⁻¹": [1746, 899, 806], "highest_filled_Kohn–Sham_level_with_over_8%_on_H,_where_near_or_over_the_valence_edge_eV": {"r²SCAN": -1.75, "HSE06": -2.74, "DD-PBE0": -4.05, "HISS": -3.62, "HSE06, relaxed": -2.78}, "formation_energy_eV": {"r²SCAN": 0.73, "HSE06": 0.49, "DD-PBE0": -0.11, "HISS": 0.03, "HSE06, relaxed": 0.5}, "of_which_the_images'_correction_in_r²SCAN_eV": 0.13, "to_add_for_a_free_energy_eV": {"for its H, against 0.05 bar of H₂": {"100 °C": 0.33}}}, {"charge": "−1", "searched_as": "a hydroxyl beside two trapped electrons", "starting_structures": "91, of which 4 gave electrons to the conduction band, 32 went to another place or bonding and 4 trapped their charge elsewhere in the film, but the structure given came from a search of the whole cell, whose runs are in that one's record", "hydrogen_is": "a hydroxyl", "hydrogen": [{"nearest_O_Å": 1.008, "next_O_Å": 1.56, "between_those_O_Å": 2.57, "nearest_O's_metals": "Ga at 1.92 Å (4 O), Zn at 2.05 Å (3 O), Zn at 2.28 Å (5 O)", "Bader_charge_e": 0.62}], "trapped_electrons": {"of_the_highest_filled_level": "Ga with 3 O has 14% (and gains 0.68 e), Zn with 3 O has 13% (and gains 0.35 e), Zn with 4 O has 9% (and gains 0.22 e)", "closest_of_those_metals": "Ga–Zn at 2.49 Å, against 2.77 in the perfect film"}, "from_the_chosen_site_Å": 2.65, "film's_change": {"furthest_move": "O by 2.99 Å", "move_over_0.5_Å": "4 O", "bonds_broken": "1 Ga–O and 3 Zn–O", "bonds_made": "2 Ga–O and 3 Zn–O"}, "atoms_within_3.5_Å_xyz": "H 0.00 0.00 0.00; O -0.66 0.50 0.58; O 1.10 -0.71 -0.84; Ga 0.38 0.78 2.16; Zn -1.47 1.72 -0.85; Ga -0.09 -2.12 -1.36; Ga 2.35 -0.83 0.50; O -0.62 -2.43 0.43; Zn -1.76 -1.14 1.71; O 2.11 0.60 1.71; Zn 1.28 0.32 -2.59; O -0.72 1.02 -2.78; O -0.25 -0.73 2.97; O -1.75 -1.56 -2.09; O -3.13 0.66 -0.74", "H's_wavenumbers_cm⁻¹": [2846, 1296, 1009], "trapped_electrons'_Kohn–Sham_level_eV": {"r²SCAN": -1.34, "HSE06": -2.17, "DD-PBE0": -3.37, "HISS": -2.82, "HSE06, relaxed": -2.14}, "formation_energy_eV": {"r²SCAN": 0.32, "HSE06": 0.15, "DD-PBE0": -0.34, "HISS": 0.0, "HSE06, relaxed": 0.15}, "of_which_the_images'_correction_in_r²SCAN_eV": 0.04, "to_add_for_a_free_energy_eV": {"for its H, against 0.05 bar of H₂": {"100 °C": 0.44}}}], "level_(+1/−1)_from_the_conduction_edge_eV": {"r²SCAN": 0.45, "HSE06": 0.25, "DD-PBE0": -0.26, "HISS": 0.02, "HSE06, relaxed": 0.22}, "that_level_with_each_form_at_−1_eV": {"searched as H⁻ on metal": {"r²SCAN": 0.65, "HSE06": 0.42, "DD-PBE0": -0.14, "HISS": 0.03, "HSE06, relaxed": 0.4}, "searched as a hydroxyl beside two trapped electrons": {"r²SCAN": 0.45, "HSE06": 0.25, "DD-PBE0": -0.26, "HISS": 0.02, "HSE06, relaxed": 0.22}}, "stable_charge_at_the_conduction_edge,_before_any_hop": {"r²SCAN": "+1", "HSE06": "+1", "DD-PBE0": "−1", "HISS": "+1", "HSE06, relaxed": "+1"}, "those_methods_agree_on_it": false, "notes": ["In the second form at −1, the film doesn't go back once the defect is undone, but in r²SCAN stays 0.74 eV over where it began."], "note_on_the_runs": "A run of rough relaxations has up to four, with the time of all and the steps of the longest.", "run_times": ["rough r²SCAN relaxations of a search, in our DFT code, 57 runs (168 to 169 atoms): 69 to 2,918 s each on 4 vCPUs (AMD EPYC, Intel Xeon).", "relaxations with a learned potential, and not DFT, 2 runs (169 atoms): 6 to 7 s each on one shared H100.", "r²SCAN relaxation and single point, in our DFT code, 4 runs (168 to 169 atoms): 220 to 322 s each on 8 vCPUs (Intel Xeon).", "single points in HSE06, DD-PBE0, HISS, with the search for lower states, in our DFT code, 3 runs (169 atoms): 38 to 50 s each on one H100.", "HSE06 relaxation and single point, in our DFT code, 3 runs (169 atoms): 21 to 23 s each on one H100.", "r²SCAN force constants by finite differences, in our DFT code, 3 runs (169 atoms): 735 to 804 s each on 8 vCPUs (Intel Xeon).", "the molecule H₂ in each method, in our DFT code (2 atoms): 56 s on one H200.", "rough r²SCAN relaxations of a search, in our DFT code (168 atoms): 8 s on one H200.", "r²SCAN relaxation and single point, in our DFT code (168 atoms): 11 s on one H200.", "single points in HSE06, DD-PBE0, HISS, with the search for lower states, in our DFT code (168 atoms): 35 s on one H200.", "HSE06 relaxation and single point, in our DFT code (168 atoms): 19 s on one H200.", "single points in r²SCAN, HSE06, DD-PBE0, HISS, with the search for lower states, in our DFT code (168 atoms): 110 s on one H200.", "single points in HSE06, with the search for lower states, in our DFT code (168 atoms): 32 s on one H200."]}